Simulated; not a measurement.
{"formula": "HfS2", "space_group": "P-3m1", "property": "point defect", "of": {"defect": "interstitial Li"}, "method": {"name": "HSE06 supercell at one k-point, with the atoms relaxed from where r²SCAN+rVV10 left them after a search in PBEsol, and corrected for its size, with r²SCAN+rVV10's changes of energy in a larger supercell of 108 atoms", "program": "VASP 6.6.1, with our DFT code for the band gap and the permittivities, and pydefect 0.10.1 for the correction", "known_error": "This sort of defect wasn't checked systematically, but donors' levels deeper than 0.1 eV were 0.3 eV from measured ones on average, and anion vacancies' 0.5 eV; those tests had no larger supercell and no relaxation in the hybrid."}, "notes": ["Charges from +1 to −1 were calculated, in a supercell of 54 atoms whose images lie 10.9 Å apart. There, at one mean-value k-point, away from Γ, VASP relaxed seven defect structures with PBEsol, and then, with r²SCAN+rVV10, the best at each charge that the defect held. A relaxation stops, often at its first step in the second functional, once it is predicted to gain under 4 meV more in the first or 8 meV in the second, and that gain is counted. One that runs out of steps may have up to 50 meV left. The size correction (after Kumagai and Oba) uses a static permittivity of 5 to 36 by axis.", "The remaining notes are on the crystal's structure and ground state.", "The gap in r²SCAN+rVV10 is typically 20 to 30% too narrow, by our tests."], "caution": "Some of these results are doubtful; see the notes after them.", "values": {"stable_charges": null, "transition_levels": null}, "structure": {"cell": {"a": 3.63, "c": 5.88}, "sites": [["Hf", "1a", 0, 0, 0], ["S", "2d", "1/3", "2/3", 0.2445]], "relaxed_in": "r²SCAN+rVV10", "starting_structure": "a calculated one from the Materials Project"}, "ground_state": {"method": "r²SCAN+rVV10", "program": "our DFT code", "energy_above_hull_meV_per_atom": 0, "magnetic_order": "none"}, "notes_on_the_results": {"notes": ["VASP then relaxed the perfect cell and two of the defect's structures in HSE06, on the same lattice but without dispersion forces. The perfect cell's atoms moved by up to 0.01 Å, which gained 0.01 eV, and the defect's structures were given the same moves beforehand. The valence-band top is the perfect cell's highest level, moved by r²SCAN's step from its k-point to the true top. The gap of 1.88 eV is HSE06's by our DFT code on r²SCAN's structure, plus the 0.02 eV by which relaxing widened it at the cell's k-point. These values leave out spin–orbit coupling, which hardly changes the ground state's gap.", "With r²SCAN+rVV10, VASP also relaxed the states that are stable or nearly so in a larger supercell, of 108 atoms whose images lie 13.9 Å apart, and corrected them likewise. That changed their energies by +0.08 eV at +1. HSE06 wasn't run in that cell, and its energies at those charges are given the same changes.", "Its levels in HSE06 aren't settled, since not every run finished soundly.", "Counting from the valence-band top, the study from r²SCAN+rVV10's energies, in HSE06's gap of 1.86 eV on r²SCAN's structure, has (+1/0) shallow, about 0.024 eV from the conduction-band bottom by a hydrogen-like model.", "These further numbers aren't settled. HSE06 has only a state at a charge of +1, and so no level.", "The remaining notes are on the crystal's structure and ground state.", "Only estimates put some other structures of this formula higher, so one may still be lower. They rest on stored DFT results in our DFT code's r²SCAN, shifted by a fit to the scale of our DFT code's r²SCAN+rVV10. Only the shift depends on structures that a learned potential relaxed."]}, "run_times": {"this_property": ["Our DFT code, r²SCAN single point, 2 runs (3 atoms): 3 s (196 k-points) and 5 s (700 k-points) on 4 vCPUs (AMD EPYC).", "Our DFT code, r²SCAN single point with band energies, 3 runs (3 atoms): from 4 s (320 k-points, bands at 4 k-points) to 6 s (196 k-points, bands at 119 k-points) on 4 vCPUs (AMD EPYC), summing to 15 s.", "Our DFT code, HSE06 single point with band energies (3 atoms, 288 k-points, bands at 4 k-points): 27 s on 16 vCPUs (AMD EPYC).", "Our DFT code, r²SCAN DFPT Γ-point phonons, permittivity and Born charges with their ground state (3 atoms, 288 k-points, 288-point k-mesh for the density and further k-points of its own for the field's response): 22 s on 4 vCPUs (AMD EPYC).", "pydefect, finite-size charge corrections, 9 runs: 2 to 3 s each on 4 vCPUs (AMD EPYC), summing to 25 s.", "Its runs, timed or not, include those on the perfect crystal, and the semilocal search for the defect's structures."]}}